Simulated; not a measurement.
{"formula": "(NH4)4(CO3)(HCO3)2·H2O", "space_group": "Fmm2", "property": "Bader charges", "method": {"name": "r²SCAN+rVV10, with Bader's analysis of the density", "program": "our DFT code", "known_error": "In our tests on over 100 crystals, our DFT code's and VASP's mean charges of an element differed by 0.01 e in the median, and by about 0.3 e at most, in perchlorates, where our DFT code's match a calculation with all the electrons."}, "notes": ["Sites are numbered by element in the order of the structure's list, and are given only where an element's atoms differ by 0.05 e or more.", "A Bader charge is not an oxidation state: in a salt it's usually smaller, and in an alloy it also counts how the atoms share the space.", "Our own script averages the atoms' charges, and gives any maximum of the density on a bond between two like atoms of a non-metal or metalloid to those atoms.", "The remaining notes are on the crystal's structure and ground state.", "In a crystal of molecules, the gap in r²SCAN+rVV10 was typically 35 to 45% narrower than by G₀W₀ in our tests."], "structure": {"cell": {"a": 6.931, "b": 15.744, "c": 10.498}, "sites": [["C", "4a", 0, 0, 0], ["C", "8c", 0, 0.2244, 0.4851], ["H", "8c", 0, 0.0501, 0.455], ["H", "8c", 0, 0.1545, 0.0142], ["H", "16e", 0.163, 0.1696, 0.2842], ["H", "16e", 0.1579, 0.076, 0.2068], ["H", "16e", 0.1655, 0.1452, 0.6739], ["H", "16e", 0.169, 0.0959, 0.8174], ["O", "4a", 0, 0, 0.1228], ["O", "4a", 0, 0, 0.4001], ["O", "8c", 0, 0.0705, 0.9385], ["O", "8c", 0, 0.1518, 0.537], ["O", "8c", 0, 0.2095, 0.0653], ["O", "8c", 0, 0.2387, 0.3668], ["N", "16e", 0.2472, 0.1217, 0.2454]], "relaxed_in": "r²SCAN+rVV10", "starting_structure": "a measured one from the Crystallography Open Database"}, "values": {"mean_charges_e": {"C": 2.36, "H": 0.53, "O": -1.29, "N": -1.21}, "charges_of_unlike_sites_e": {"H1": 0.62, "H2": 0.65, "H3": 0.52, "H4": 0.5, "H5": 0.5, "H6": 0.51, "O1": -1.31, "O2": -1.27, "O3": -1.3, "O4": -1.31, "O5": -1.25, "O6": -1.3}, "mean_basin_volumes_Å3": {"C": 3.4, "H": 2.2, "O": 16.4, "N": 15.2}}, "ground_state": {"method": "r²SCAN+rVV10", "program": "our DFT code", "energy_above_hull_meV_per_atom": 0, "magnetic_order": "none"}, "notes_on_the_results": {"notes": ["The basins leave out 2% of the cell, where the density is under 0.001 electrons per bohr³."]}, "run_times": {"this_property": ["Our DFT code, r²SCAN+rVV10 single point with Bader charges (37 atoms, 144 k-points): 21 s on 16 vCPUs (AMD EPYC)."]}}